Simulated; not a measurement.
{"formula": "V3Ni5", "space_group": "Cmmm", "property": "electric field gradients and quadrupole couplings", "method": {"name": "r²SCAN", "program": "our DFT code", "known_error": "In our tests on 74 crystals, none a known magnet or with a U, 83 quadrupole couplings lay typically 10% from the measured ones, but small ones can be far off, and in four salts with nearly degenerate d orbitals Fe's Mössbauer splittings were mostly 1.6 to 3 times too large."}, "notes": ["The gradients are for atoms at rest. Vzz is the tensor's principal value of largest size. A coupling is the size of eQVzz/h, for the isotope's tabulated quadrupole moment Q (Stone, IAEA, INDC(NDS)-0833, 2021). A site's number counts its element's sites in the structure's order.", "The gradients are those of the magnetic state, whose order, uneven filling of the orbitals or slight distortion can give a site a gradient or an asymmetry that the structure's symmetry forbids. Where it makes a site's atoms differ, the largest is given. An NQR line leaves out the hyperfine field of that order, which would split it.", "The remaining notes are on the crystal's structure and ground state.", "r²SCAN can give a metal moments that are too large, or that the real one lacks, and can choose the wrong order."], "caution": "Some of these results are doubtful; see the notes after them.", "structure": {"cell": {"a": 7.218, "b": 7.266, "c": 3.46}, "sites": [["V", "2a", 0, 0, 0], ["V", "4h", 0.2553, 0, 0.5], ["Ni", "2b", 0.5, 0, 0], ["Ni", "4e", 0.25, 0.25, 0], ["Ni", "4j", 0, 0.2525, 0.5]], "relaxed_in": "r²SCAN", "starting_structure": "a calculated one from the Alexandria database"}, "values": {"sites": {"V1": {"Vzz_1e21_V_per_m2": 1.91, "asymmetry": 0.03, "Vzz_axis": "along b", "isotope": "51V", "quadrupole_coupling_size_MHz": 2.41, "highest_NQR_line_MHz": 0.516}, "V2": {"Vzz_1e21_V_per_m2": 0.67, "asymmetry": 0.12, "Vzz_axis": "along b", "isotope": "51V", "quadrupole_coupling_size_MHz": 0.844, "highest_NQR_line_MHz": 0.181}, "Ni1": {"Vzz_1e21_V_per_m2": -1.43, "asymmetry": 0.1, "isotope": "61Ni", "quadrupole_coupling_size_MHz": 5.59, "highest_NQR_line_MHz": 2.8}, "Ni2": {"Vzz_1e21_V_per_m2": -1.4, "asymmetry": 0.71, "isotope": "61Ni", "quadrupole_coupling_size_MHz": 5.5, "highest_NQR_line_MHz": 2.97}, "Ni3": {"Vzz_1e21_V_per_m2": -0.62, "asymmetry": 0.91, "isotope": "61Ni", "quadrupole_coupling_size_MHz": 2.43, "highest_NQR_line_MHz": 1.37}}}, "ground_state": {"method": "r²SCAN", "program": "our DFT code", "energy_above_hull_meV_per_atom": 67, "magnetic_order": "antiferromagnetic"}, "notes_on_the_results": {"notes": ["By Löwdin's projections, V1's d orbitals hold 4.07 electrons, and dxy + dx²−y² − (dxz + dyz)/2 − dz² is +0.36, with z along the axis of Vzz; V2's d orbitals hold 3.98 electrons, and dxy + dx²−y² − (dxz + dyz)/2 − dz² is +0.12, with z along the axis of Vzz. These counts move charge from anions to cations, so they compare only between sites with like neighbours, and to about 0.03 electron. A positive imbalance makes Vzz more positive, but uneven p orbitals, which aren't counted, often outweigh it.", "The gradient at Ni1, Ni2 and Ni3 is less sure than the known error says. In our repeats of gradients over 0.3 × 10²¹ V/m² that passed our other checks, our DFT code's and VASP's sizes differed by over a quarter at 17 of 48 sites of Ni and 12 of 44 of Ir, against 4% of all others.", "At Ni1, Ni2 and Ni3, a coarser mesh of k-points may change the gradient by up to a quarter, or by 0.04 × 10²¹ V/m² where it is small.", "Where the asymmetry is near 1, Vzz's sign and axis say little."]}, "run_times": {"this_property": ["Our DFT code, r²SCAN single point with electric field gradients, 2 runs (16 atoms, spin-polarised): 93 s (500 k-points) and 2.5 min (1,215 k-points) on 16 vCPUs (Intel Xeon).", "Our DFT code, r²SCAN single point (16 atoms, 500 k-points, spin-polarised): 64 s on 16 vCPUs (Intel Xeon).", "Together these used 81 vCPU-minutes."]}}